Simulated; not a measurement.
{"formula": "RbPu2Cl7", "space_group": "Cmmm", "property": "refractive index and optical absorption", "method": {"name": "r²SCAN+rVV10 by independent particles, moved to HSE06's gap, without excitons, local fields, phonons or spin–orbit coupling", "program": "dft", "known_error": "We have no test on magnets, and in our tests on 54 other crystals with direct gaps over 1.2 eV, it missed the refractive index measured below the gap by 3% on average."}, "notes": ["Spin–orbit coupling, which is left out, splits a partly filled f shell, and may change the gap and this spectrum markedly.", "The onsets share the error of HSE06's gap. We have no test on such magnets, and in our tests on four magnetic dioxides of actinides HSE06 missed the measured gap by 0.3 eV on average.", "The remaining notes are on the crystal's structure and ground state.", "A partly filled 5f shell has several states in r²SCAN, and a calculation can end in one that is up to 0.1 eV per atom above the lowest, with another gap and another ranking of the magnetic orders.", "r²SCAN puts the filled 5f levels of plutonium too high and the empty ones too low, so the real gap may be much wider than r²SCAN's, as it was by 1.5 to 2 eV in our tests of three dioxides.", "With spin–orbit coupling a gap in r²SCAN+rVV10 is usually too narrow, so it needn't be nearer the real one than the gap without.", "r²SCAN+rVV10 can choose the wrong magnetic order, or give one to a crystal that really has none."], "caution": "Some of these results are doubtful; see the notes after them.", "values": {"refractive_index_at_long_wavelengths": 1.69, "electronic_permittivity": 2.86, "refractive_index_at_589_nm": 1.71, "refractive_index_at_589_nm_by_polarisation": {"along a": 1.71, "along b": 1.73, "along c": 1.7}, "birefringence_at_long_wavelengths": 0.028, "birefringence_at_589_nm": 0.033, "abbe_number": 38, "onset_of_direct_absorption_at_1_per_μm_eV": 3.61, "onset_above_band_gap_eV": 0.17, "onset_of_direct_absorption_at_10_per_μm_eV": 5.59, "direct_absorption_at_589_nm_per_μm": 0, "efficiency_of_an_ideal_solar_cell_0.5_μm_thick_by_direct_absorption_percent": 0.7}, "measured": ["Measured on RbPu2Cl7 (phase not stated): refractive index 1.8 (at 589 nm)."], "structure": {"cell": {"a": 8.642, "b": 13.853, "c": 5.385}, "sites": [["Rb", "2a", 0, 0, 0], ["Pu", "4j", 0, 0.303, 0.5], ["Cl", "2c", 0.5, 0, 0.5], ["Cl", "4i", 0, 0.2876, 0], ["Cl", "8q", 0.1872, 0.1372, 0.5]], "relaxed_in": "r²SCAN+rVV10", "starting_structure": "a calculated one from the Alexandria database"}, "ground_state": {"method": "r²SCAN+rVV10", "program": "dft", "energy_above_hull_meV_per_atom": 67, "magnetic_order": "antiferromagnetic"}, "notes_on_the_results": {"notes": ["Every transition is moved up by 2.51 eV, which makes the least direct gap 3.47 eV, as in HSE06. The band gap in HSE06 is 3.44 eV, and without phonons nothing is absorbed between the two.", "The transition across r²SCAN+rVV10's least direct gap is forbidden or nearly so: its Kane energy 2|p|²/m is under 0.01 eV. No transition at that point up to 3.0 eV higher has a mean Kane energy of 1 eV.", "Some polarisation reaches 1 per μm at 3.59 eV, but from 4.61 to 5.27 eV none does, and only at 5.65 eV do they all. By axis, it is first reached at 3.83 eV along a, 3.59 eV along b and 5.65 eV along c. In between, the strongest absorption falls back to 0.00 per μm, at 5.02 eV.", "Up to 10 eV, the mean ε₂, smoothed by 0.1 eV, has peaks of 0.32 at 4.0 eV, 0.90 at 5.7 eV, 1.4 at 6.5 eV and 2.6 at 9.1 eV.", "The shift exceeds the gap that it corrects, so the strength of the absorption near the edge is uncertain. Where that absorption is strong, the index is uncertain too, even at long wavelengths. In a magnet one shift for all transitions is crude, and those within an ion's own shell, which colour many such crystals, are missing. With Pu, spin–orbit coupling could lower the edge by anything from almost nothing to about 1.2 eV, and no value from this spectrum is corrected for that. If p, d or f levels of Pu form a band edge, spin–orbit coupling mixes them, which can brighten a weak or forbidden transition, though not one that parity forbids, and can shrink the spread between polarisations. r²SCAN+rVV10 misplaces the f levels of Pu, so the transitions from or to them are unreliable.", "A weaker band lies below the main absorption, and the onset at 1 per μm may be either's.", "The remaining notes are on the crystal's structure and ground state.", "The ground state's moments on plutonium are the spins alone, without the orbital moments that spin–orbit coupling brings. The real moments on plutonium, and their order, may be quite different, or they may vanish."]}, "run_times": {"this_property": ["HSE06 single point with band energies, 2 runs (20 atoms, 16 k-points, bands at 3 k-points, spin-polarised): 6.6 to 8.5 min each on 32 vCPUs (Intel Xeon).", "PBEsol+U single point, 2 runs (20 atoms, 8 k-points, spin-polarised): 16 to 30 s each on 4 vCPUs (Intel Xeon).", "PBEsol+U search for the lowest filling of the orbitals (20 atoms, 8 k-points, spin-polarised, light settings): 2.2 min on 4 vCPUs (Intel Xeon).", "r²SCAN+rVV10 single point with independent-particle optics, 2 runs (20 atoms, 60 k-points, spin-polarised): 59 s (1 k-point for the optics, 81 empty bands) and 28 min (160 empty bands, k·p interpolation between the k-points) on 16 vCPUs (Intel Xeon).", "Together these used 16 vCPU-hours."]}}